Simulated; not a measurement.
{"formula": "YPd6Ge4", "space_group": "P-6m2", "property": "optical response and colour of a metal", "method": {"name": "r²SCAN", "program": "dft", "known_error": "In our tests on 21 metals, its reflectance near 633 nm missed the measured one by 4 percentage points in the median, but by 19 to 28 in copper, TiN and AuAl₂, and in an earlier test by 38 in VN."}, "notes": ["The spectrum is that of independent particles, without local fields or spin–orbit coupling. The free electrons' damping isn't calculated, but taken as 0.1 eV. The transitions between bands are smeared by 0.1 eV, and their lifetimes, which would smooth peaks and dips, are left out.", "A reflectance is a flat surface's at normal incidence, and the colour is that of its mirror reflection in daylight. They and ε are means over polarisations. The film is free-standing and has that mean ε, and the sunlight is AM1.5G. The sphere is far smaller than the wavelength, and a value for a range is a mean over photon energy. The dip is the lowest clear local minimum from 390 to 750 nm, and its place is only rough.", "The lowest plasmon is taken as the first energy at which ε₁ rises through zero with an ε₂ under 2, or under 5 if that zero is sharp. The strongest peak of energy loss can lie far higher. Over 8 eV ε₁ often grazes zero, so the plasmon can be many eV wide, and another zero could have counted. Its energy hasn't been tested against measurement."], "values": {"unscreened_plasma_energy_of_free_electrons_eV": 3.13, "least_unscreened_plasma_energy_over_polarisations_eV": 2.99, "polarisation_of_plasmon_and_onset": "along c", "lowest_plasmon_eV": 16.6, "interband_onset_eV": null, "reflectance_percent": {"450 nm": 49, "550 nm": 53, "633 nm": 49, "650 nm": 49}, "permittivity_at_633_nm": {"ε1": 3.3, "ε2": 18}, "dip_in_reflectance": {"wavelength_nm": 650, "reflectance_percent": 49}, "interband_ε2": {"0.5 eV": 55, "0.75 eV": 49, "1 eV": 34, "1.25 eV": 24, "1.5 eV": 22, "2 eV": 19, "3 eV": 11, "5 eV": 7.8}, "colour_CIELAB": {"L*": 78, "a*": -5, "b*": 3, "C*": 6}, "sunlight_absorbed_by_an_opaque_piece_percent": 44, "daylight_through_a_10_nm_film_percent": 23, "width_of_hyperbolic_range_eV": 0.0, "absorption_of_a_small_sphere_in_water_um2_per_um3": {"400 to 700 nm": 17, "700 to 1350 nm": 5.9}, "mean_interband_ε2_from_800_to_2500_nm": 35}, "structure": {"cell": {"a": 7.319, "c": 3.872}, "sites": [["Y", "1a", 0, 0, 0], ["Pd", "3j", 0.5353, 0.4647, 0], ["Pd", "3k", 0.1984, 0.8016, 0.5], ["Ge", "1c", "1/3", "2/3", 0], ["Ge", "3k", 0.8109, 0.1891, 0.5]], "relaxed_in": "r²SCAN", "starting_structure": "a calculated one from the Alexandria database"}, "ground_state": {"method": "r²SCAN", "program": "dft", "energy_above_hull_meV_per_atom": 0, "magnetic_order": "none"}, "notes_on_the_results": {"notes": ["The free electrons' plasma energy is 3.13 eV (3.0 across c and 3.4 along c). The plasmon is given for light polarised along c, where the crystal conducts best. That polarisation's ε₁ first rises through zero at 1.85 eV, but with an ε₂ of 15 that is too damped to count as a plasmon. The lowest zero that is sharp, or has little loss, is the plasmon at 16.60 eV.", "For light polarised along c, the ε₂ of the transitions between bands is already over 1 at 0.3 eV, the lowest energy that is looked at, so no onset is given. A clear window, in which it stays under 1 just above the plasmon, is looked for only where the plasmon lies under 5 eV.", "At 633 nm, depending on the polarisation, it reflects 51% across c and 46% along c, a contrast of 5 points.", "The absorption of a small sphere of it in water has no strong, clear peak between 0.5 and 5 eV, but rises to 60 μm² per μm³ by 5 eV. The sphere's plasmon needs ε₁ near −3.5 and a small ε₂.", "From 4.07 eV to 4.63 eV, ε₁ is negative for one polarisation and positive for another, and that is the widest of several such stretches. But to count as hyperbolic it has to be larger in size than ε₂ in both, and no such range is 0.05 eV wide. Within that stretch it comes nearest at 4.44 eV, where ε is −0.73 + 8.4i across c and 0.56 + 9.0i along c."]}, "run_times": {"this_property": ["r²SCAN single point with independent-particle optics (11 atoms, 396 k-points, 178 bands, k·p interpolation between the k-points): 2.2 min on 4 vCPUs (AMD EPYC)."]}}